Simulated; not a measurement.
{"formula": "Hg2Ge2As3P", "space_group": "C2", "property": "a calculation that gave no result", "of": {"calculation": "the study of a defect", "settings": {"put": "vacancy", "on": "P", "light": true}}, "method": {"name": "the study of a defect, for the crystal as relaxed in r²SCAN+rVV10", "program": "dft"}, "caution": "The crystal's structure or ground state is in some doubt; see the notes after the results.", "structure": {"cell": {"a": 12.597, "b": 5.904, "c": 5.866, "beta": 117.13}, "sites": [["Hg", "4c", 0.1197, 0, 0.8523], ["Ge", "4c", 0.1238, 0.5125, 0.3762], ["As", "2a", 0, 0.2838, 0], ["As", "4c", 0.2516, 0.2648, 0.7274], ["P", "2b", 0, 0.7226, 0.5]], "relaxed_in": "r²SCAN+rVV10", "starting_structure": "a calculated one from the Open Quantum Materials Database"}, "ground_state": {"method": "r²SCAN+rVV10", "program": "dft", "energy_above_hull_meV_per_atom": 44, "magnetic_order": "none"}, "notes_on_the_results": {"notes": ["The crystal has no gap in HSE06, so its defects have no levels.", "The remaining notes are on the crystal's structure and ground state.", "The ground state's bands, in r²SCAN+rVV10, touch or overlap only slightly, and that functional can close a real gap."]}, "run_times": {"this_calculation": ["r²SCAN single point, 2 runs (8 atoms): 6 s (48 k-points) and 15 s (200 k-points) on 4 vCPUs (AMD EPYC).", "r²SCAN single point with band energies, 2 runs (8 atoms, 135 k-points): 12 s (bands at 173 k-points) and 45 s (bands at 1,058 k-points) on 16 vCPUs (AMD EPYC).", "r²SCAN single point with band energies, 3 runs (8 atoms, 135 k-points): from 17 s (bands at 16 k-points) to 21 s (bands at 26 k-points) on 4 vCPUs (AMD EPYC), summing to 57 s.", "HSE06 single point with band energies (8 atoms, 75 k-points, bands at 2 k-points): 2.5 min on 16 vCPUs (Intel Xeon).", "Together these used 60 vCPU-minutes."]}}